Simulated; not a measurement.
{"formula": "NbVS4", "space_group": "Pm", "property": "magnetocrystalline anisotropy and orbital moments", "method": {"name": "r²SCAN with spin–orbit coupling, by second variation with a local stand-in for r²SCAN's exchange–correlation kernel in the spins' response", "program": "dft", "known_error": "Our tests hardly cover such a crystal, and so don't give its error."}, "notes": ["Orbital moments are means over a site's atoms, within atomic spheres, in second variation, and positive where parallel to the atom's spin.", "The finest k-mesh has 512 points, with 129 empty bands and a smearing of 0.05 eV.", "An element's sites are numbered as they come in the structure.", "The remaining notes are on the crystal's structure and ground state.", "Without a U, the gap in r²SCAN+rVV10 of a compound with moments on an open d shell can be several times too narrow.", "r²SCAN+rVV10 can choose the wrong magnetic order, or give one to a crystal that really has none."], "caution": "Some of these results are doubtful; see the notes after them.", "values": {"anisotropy_constant_MJ_per_m3": 0.0037, "anisotropy_energy_meV_per_magnetic_atom": 0.0026, "hard_axis": "[0.36 0 1]", "direction_is_clear_of_the_known_error": false, "orbital_moments_μB": {"spins along [1 0 −0.02]": {"V": -0.007}, "spins along b": {"V": -0.005}}}, "structure": {"cell": {"a": 5.652, "b": 3.274, "c": 6.374, "beta": 107.37}, "sites": [["Nb", "1a", 0, 0, 0], ["V", "1b", 0.4978, 0.5, 0.0003], ["S", "1a", 0.2561, 0, 0.753], ["S", "1a", 0.4228, 0, 0.2478], ["S", "1b", 0.7371, 0.5, 0.748], ["S", "1b", 0.9079, 0.5, 0.2538]], "relaxed_in": "r²SCAN+rVV10", "starting_structure": "a calculated one from the Open Quantum Materials Database"}, "ground_state": {"method": "r²SCAN+rVV10", "program": "dft", "energy_above_hull_meV_per_atom": 39, "magnetic_order": "antiferromagnetic"}, "notes_on_the_results": {"notes": ["In the calculated order, spins are parallel out to 3.27 Å, and opposed in all of the V–V pairs at 5.65 Å and in none at 6.37 Å. The real crystal's pattern can be another.", "These values may be far off, even in sign, since it is an insulator whose V has 0 of one spin's d orbitals, and none of the other's, over 80% full.", "Spin–orbit coupling is added to the collinear state by second variation. In r²SCAN the spin moments within atomic spheres are Nb ±0.12, V ±1.14, S2 ±0.06, S1 ±0.05 μB. Without spin–orbit coupling, and on a rough k-mesh, the gap is about 0.5 eV.", "The easiest direction comes out as [1 0 −0.02]. Spins along b cost 0.0026 meV per magnetic atom more, and along [0.36 0 1], the hardest, 0.3343. The barrier between the first two is K = 0.004 MJ/m³. K is less than semilocal functionals usually miss by in an insulator, so which direction is easier isn't settled.", "In meV per magnetic atom, the energy along b less that along [1 0 −0.02] is made of +0.0119 from spin–orbit coupling in second variation and −0.0092 from the dipolar fields of every atom's moment, an anion's too (without a sample's shape). Half the change in each element's spin–orbit energy is Nb +0.0051, V +0.0039, S +0.0025. That splits what two elements cause together equally between them, and would add up to the first part if second order were exact.", "The DFT code's own check of how the spins respond is poor here, so second variation may be far off a self-consistent result.", "The anisotropy is for 0 K, and includes the dipolar energy. We haven't tested the orbital moments against measurements. The anisotropy belongs to the distorted crystal, and can be quite different in space group Amm2, with which the relaxation began.", "The remaining notes are on the crystal's structure and ground state.", "The crystal's relaxation began in space group Amm2 with 6 atoms in the primitive cell, and didn't keep that symmetry."]}, "run_times": {"this_property": ["r²SCAN single point with force-theorem magnetic anisotropy, 2 runs (12 atoms, 64 k-points, spin-polarised): 33 s and 2.7 min (512-point k-mesh for the non-self-consistent bands) on 16 vCPUs (AMD EPYC).", "pymatgen, Ewald sums of magnetic dipoles: 2 s on 4 vCPUs (AMD EPYC).", "Together these used 52 vCPU-minutes."]}}